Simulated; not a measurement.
{"material": "amorphous Al₅₄Hf₄₆ oxynitride with 5% N", "nominal_atomic_percent": {"Al": 20.09, "Hf": 17.11, "N": 3.14, "O": 59.66}, "how_its_cells_were_made": "The learned potential PET-MAD-S 1.6 cooled 6 melts of about 99 atoms (starting temperature 4000 to 4500 K) at 88 to 99 K/ps, with its pressure corrected to DFT's, to 45% of their starting temperature, and then to 300 K in a few ps. VASP, in r²SCAN+rVV10 without spin, then relaxed each glass's atoms and volume at 0 K. Springs kept the hot anions from pairing. So fast a quench leaves more disorder than a real glass has, and the composition may really crystallise or unmix.", "cells": 6, "density": {"method": "The volume that VASP's r²SCAN+rVV10 gave after the learned potential's quench.", "known_error": "It was 4% from the measured density (root mean square) in 45 oxide glasses and dense films.", "g_per_cm3": 6.54}, "thermal_conductivity": {"method": "Calculated by the harmonic theory of Allen and Feldman, in r²SCAN+rVV10 without spin, by our plane-wave PAW DFT code. That relaxed each cell's atoms again at its volume, to 0.003 eV/Å, and found its force constants by perturbation theory, at 500 eV and Γ. They were interpolated to 4×4×4 wavevectors, with the long-ranged forces of the Born charges. A mode's diffusivity sums its couplings to the others by the heat flux, and we gave that sum's delta function a Gaussian's standard deviation of 1.3 to 1.4 meV, which is four spacings of the lower half of the modes. The modes have Bose–Einstein statistics, and the structure is frozen at every temperature. Anharmonicity, the long free paths of sound waves, any electrons' heat and a film's interfaces are left out.", "known_error": "It usually reads low, and it failed its check on films. For about 55 bulk oxide glasses at room temperature, it gave a median 0.8 of the measured value, and 0.65 to 1.1 for eight in ten. About a quarter of those were measured as diffusivities, which we multiplied by our own heat capacities. For 19 oxide and nitride films the median was 0.8 too, but that range was 0.5 to 1.6, and it predicted the changes between one laboratory's films no better than assuming none. In–Zn and In–Ga–Zn oxides read 0.45 to 0.75, and no oxide of Hf or Zr could be checked. Other temperatures are nearly unchecked, and the cold values can be much lower still, as Si₃N₄'s was at 100 K.", "numerical_tests": "In tests on three to fourteen oxide cells each, other k-points, a higher cutoff or HSE06 moved the value at 300 K by under 2%. Twice the atoms moved Al₂O₃'s by 2%, and SiO₂'s by −1 ± 8%. VASP's force constants, with our own sum, agreed within 3% in two cells.", "at_300_k_w_per_m_k": 0.893, "its_standard_error_over_the_cells": 0.01, "by_cell_at_300_k_w_per_m_k": {"1": 0.895, "2": 0.874, "3": 0.857, "4": 0.94, "5": 0.929, "6": 0.865}, "thermal_diffusivity_at_300_k_mm2_per_s": 0.361, "by_temperature_w_per_m_k": {"100 K": 0.371, "150 K": 0.552, "200 K": 0.699, "250 K": 0.81, "300 K": 0.893, "400 K": 1.0, "500 K": 1.06, "600 K": 1.1}}, "minimum_thermal_conductivity": {"method": "Cahill and Pohl's formula, for comparison, with the speeds of sound from Voigt's averages of VASP's r²SCAN+rVV10 elastic constants. For those a learned potential proposed how the ions follow a strain.", "known_error": "For about 75 oxides and nitrides, the value at 300 K was a median 1.0 times the measured one, and 0.7 to 1.6 for eight in ten. Such cells' Young's moduli average about a fifth under the measured ones, so the speeds are probably a tenth low.", "longitudinal_and_transverse_speeds_km_per_s": [5.72, 3.02], "at_300_k_w_per_m_k": 1.1, "at_high_temperature_w_per_m_k": 1.3}, "thermodynamics": {"method": "Our harmonic sums over the same r²SCAN+rVV10 modes of our DFT code, at constant volume.", "known_error": "They weren't checked against measurements. They leave out anharmonicity, expansion, the glass transition and the configurational entropy.", "heat_capacity_j_per_g_k": {"100 K": 0.136, "150 K": 0.215, "200 K": 0.283, "250 K": 0.337, "300 K": 0.378, "400 K": 0.434, "500 K": 0.467, "600 K": 0.487}, "vibrational_entropy_at_300_k_j_per_k_and_mole_of_atoms": 16.7, "zero_point_energy_mev_per_atom": 79.4}, "vibrations": {"method": "Our sums over the same harmonic r²SCAN+rVV10 modes and Allen–Feldman diffusivities of our DFT code, with the cells pooled. A participation ratio is 1 where all atoms share a mode's energy equally.", "known_error": "They weren't checked against measurements. In four cells of various glasses, VASP's wavenumbers agreed within about 5 cm⁻¹ (root mean square). So small a cell describes the lowest band poorly, and overstates a localised mode's participation ratio.", "columns": ["per cent of the modes", "their mean diffusivity in mm²/s", "per cent of the conductivity at 300 K", "their mean participation ratio at Γ", "per cent of the infrared intensity at Γ, by the Born charges of every cell"], "by_wavenumber_per_cm": {"0 to 100": [6.7, 0.586, 15.4, 0.16, 0.8], "100 to 200": [14.5, 0.36, 19.9, 0.27, 3.6], "200 to 300": [14.0, 0.362, 17.8, 0.42, 9.5], "300 to 400": [14.0, 0.361, 15.9, 0.42, 15.5], "400 to 500": [13.2, 0.346, 12.5, 0.4, 16.8], "500 to 600": [11.9, 0.299, 8.2, 0.35, 19.2], "600 to 700": [9.5, 0.286, 5.1, 0.3, 15.5], "700 to 800": [8.4, 0.269, 3.4, 0.25, 11.2], "800 to 900": [6.1, 0.228, 1.6, 0.16, 5.5], "900 to 1000": [1.6, 0.111, 0.2, 0.06, 2.0], "1000 to 1100": [0.2, 0.024, 0.0, 0.02, 0.3]}}, "dielectric_response": {"method": "Perturbation theory in r²SCAN+rVV10 by our DFT code, on a shifted 2×2×2 mesh, with the ions' part from the harmonic modes at Γ. One soft mode can dominate that part in a cell, so these are medians over every cell.", "known_error": "These weren't themselves checked against measurements. In 356 oxide cells both constants were a median 2% above those of a method in VASP, whose static constant erred by about 25% against measured oxides. That one was 1.6 to 1.8 times too high for five of nine films with much La or Zr, and only 0.4 to 0.6 of the four highest measured constants, those of Nb₂O₅, SrTa₂O₆, LaLuO₃ and a bismuth borate.", "electronic_dielectric_constant": 3.69, "static_dielectric_constant": 14.5, "mean_born_charges_e": {"Al": 2.91, "Hf": 4.71, "N": -2.67, "O": -2.19}}, "run_times": ["r²SCAN+rVV10 relaxation, perturbation theory with a field and Allen–Feldman sums in our DFT code, 6 runs (97 to 102 atoms): 530 to 679 s each on 16 vCPUs (AMD EPYC)."]}